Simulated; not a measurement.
{"series": "Exchange of hydroxide, oxide or water for L, with a charge of 0, to give Mo(VI) with 2 × L, at a net charge of 0", "what_changes": "the ligand L", "about": "These values are gathered from the members' own records, and the series may have further members that aren't given here. A pair of members is compared in the methods that have both. The methods disagree on it if two put it in opposite orders, each by more than any stated margin, and it's otherwise too close to tell if one is within that margin. Signs are counted likewise. A percentage is null where the mean size is within the margin. Agreement between methods doesn't show that they're right.", "quantities": [{"quantity": "log₁₀ K of exchange, with 12 outer waters", "methods_and_checks": ["Single points in def2-TZVPD and SMD water, with any CCSD(T) in a local approximation (DLPNO) and near its basis limit, on B3LYP-D4's structures and vibrations of the lowest forms that a learned potential proposed, at 25 °C. Any CCSD(T) has ωB97M-V's outer waters. All methods share their arrangements, which scatter by about 6 kJ/mol a solute, so small differences between members may be chance. We found too few measured constants of this sort to check it. As a rough guide, this is the check of our binding constants. Against 553 binding constants that were measured, or follow from measured constants, ωB97M-V's values with 12 outer waters were 2.5 powers of ten off on average (50% of their mean size), with a mean error of +1.8.", {"for": ["acetate, as C₂H₄O₂", "fluoride, as HF", "glycinate, as C₂H₅NO₂", "oxalate, as C₂H₂O₄", "peroxide, as H₂O₂"], "about": "The local approximation can err more for a metal's oxo ions than for other species. On seven such reactions it was within 0.04 eV of canonical CCSD(T) for four, and off by 1.0, 2.2 and 2.3 powers of ten for the rest, the last being for HMnO₄'s pKa with no outer waters, which it puts at −2.0 against the canonical −4.3 (about 50% off)."}], "members": [{"member": "acetate, as C₂H₄O₂", "note": "[MoO₂(C₂H₃O₂)(OH)(H₂O)₂] + C₂H₄O₂ ⇌ [MoO₂(C₂H₃O₂)(C₂H₄O₂)(OH)(H₂O)] + H₂O.", "ωB97M-V": -1.8, "PBE0-D3(BJ)": -3.8, "r²SCAN-D4": -4.4, "CCSD(T)": -1.0}, {"member": "catecholate, as C₆H₆O₂", "note": "[MoO₂(C₆H₅O₂)(OH)(H₂O)] + C₆H₆O₂ ⇌ [MoO₂(C₆H₅O₂)₂] + 2 H₂O.", "ωB97M-V": -0.8, "PBE0-D3(BJ)": 0.5, "r²SCAN-D4": -1.3}, {"member": "fluoride, as HF", "note": "[MoO₂F(OH)(H₂O)₂] + HF ⇌ [MoO₂F₂(H₂O)₂] + H₂O.", "ωB97M-V": 2.3, "PBE0-D3(BJ)": 0.5, "r²SCAN-D4": 0.8, "CCSD(T)": 2.2}, {"member": "glycinate, as C₂H₅NO₂", "note": "[MoO₂(C₂H₄NO₂)(OH)(H₂O)] + C₂H₅NO₂ ⇌ [MoO₂(C₂H₄NO₂)(C₂H₅NO₂)(OH)] + H₂O.", "ωB97M-V": 1.1, "PBE0-D3(BJ)": 1.6, "r²SCAN-D4": 0.7, "CCSD(T)": 1.2}, {"member": "malonate, as C₃H₄O₄", "note": "[MoO₂(C₃H₃O₄)(OH)(H₂O)] + C₃H₄O₄ ⇌ [MoO₂(C₃H₃O₄)₂(H₂O)] + H₂O. Its record lists a doubt.", "ωB97M-V": 1.0, "PBE0-D3(BJ)": -1.1, "r²SCAN-D4": -1.3}, {"member": "oxalate, as C₂H₂O₄", "note": "[MoO₂(C₂O₄)(H₂O)₂] + C₂H₂O₄ ⇌ [MoO₂(C₂HO₄)₂(H₂O)] + H₂O.", "ωB97M-V": -3.7, "PBE0-D3(BJ)": -5.1, "r²SCAN-D4": -5.0, "CCSD(T)": -3.9}, {"member": "peroxide, as H₂O₂", "note": "[MoO₂(O₂)(H₂O)₂] + H₂O₂ ⇌ [MoO(O₂)₂(H₂O)₂] + H₂O.", "ωB97M-V": 5.6, "PBE0-D3(BJ)": 4.3, "r²SCAN-D4": 5.9, "CCSD(T)": 6.7}, {"member": "phosphate, as H₃PO₄", "note": "[MoO₂(H₂PO₄)(OH)(H₂O)₂] + H₃PO₄ ⇌ [MoO₂(H₂PO₄)₂(H₂O)₂] + H₂O.", "ωB97M-V": -0.7, "PBE0-D3(BJ)": -1.8, "r²SCAN-D4": -3.2}, {"member": "silicate, as H₄SiO₄", "note": "[MoO₂(H₃SiO₄)(OH)(H₂O)₂] + H₄SiO₄ ⇌ [MoO₂(H₃SiO₄)₂(H₂O)₂] + H₂O.", "ωB97M-V": -0.3, "PBE0-D3(BJ)": 1.1, "r²SCAN-D4": -0.6}], "agreement": {"margin": 0.5, "all methods": {"on_each_member's_sign": {"agree": 5, "disagree": 2, "too_close_to_tell": 2}, "on_each_pair's_order": {"agree": 26, "disagree": 4, "too_close_to_tell": 6}}, "PBE0-D3(BJ) against ωB97M-V": {"on_each_member's_sign": {"agree": 5, "disagree": 1, "too_close_to_tell": 3}, "on_each_pair's_order": {"agree": 26, "disagree": 4, "too_close_to_tell": 6}, "mean_difference": -0.722, "mean_absolute_difference_as_percent_of_the_mean_size": 74.6, "mean_absolute_difference_in_changes_between_members_as_percent_of_their_mean_size": 52.4}, "r²SCAN-D4 against ωB97M-V": {"on_each_member's_sign": {"agree": 7, "disagree": 1, "too_close_to_tell": 1}, "on_each_pair's_order": {"agree": 29, "disagree": 1, "too_close_to_tell": 6}, "mean_difference": -1.23, "mean_absolute_difference_as_percent_of_the_mean_size": 67.6, "mean_absolute_difference_in_changes_between_members_as_percent_of_their_mean_size": 41.8}, "CCSD(T) against ωB97M-V": {"on_each_member's_sign": {"agree": 5, "disagree": 0}, "on_each_pair's_order": {"agree": 10, "disagree": 0}, "mean_difference": 0.34, "mean_absolute_difference_as_percent_of_the_mean_size": 15.9, "mean_absolute_difference_in_changes_between_members_as_percent_of_their_mean_size": 15.4}}}, {"quantity": "log₁₀ K of exchange, with no outer waters", "methods_and_checks": ["Single points in def2-TZVPD and SMD water, with any CCSD(T) in a local approximation (DLPNO) and near its basis limit, on B3LYP-D4's structures and vibrations of the lowest forms that a learned potential proposed, at 25 °C. Each species' form was chosen by ωB97M-V, allowing for outer waters, and so needn't be its lowest without them, or in another method. We found too few measured constants of this sort to check it. As a rough guide, this is the check of our binding constants. Against 553 binding constants that were measured, or follow from measured constants, ωB97M-V's values with no outer waters were 9.3 powers of ten off on average (185% of their mean size), with a mean error of +9.3.", {"for": ["acetate, as C₂H₄O₂", "fluoride, as HF", "glycinate, as C₂H₅NO₂", "oxalate, as C₂H₂O₄", "peroxide, as H₂O₂"], "about": "The local approximation can err more for a metal's oxo ions than for other species. On seven such reactions it was within 0.04 eV of canonical CCSD(T) for four, and off by 1.0, 2.2 and 2.3 powers of ten for the rest, the last being for HMnO₄'s pKa with no outer waters, which it puts at −2.0 against the canonical −4.3 (about 50% off)."}], "members": [{"member": "acetate, as C₂H₄O₂", "note": "[MoO₂(C₂H₃O₂)(OH)(H₂O)₂] + C₂H₄O₂ ⇌ [MoO₂(C₂H₃O₂)(C₂H₄O₂)(OH)(H₂O)] + H₂O.", "ωB97M-V": -1.1, "PBE0-D3(BJ)": -1.7, "r²SCAN-D4": -2.0, "LC-ωPBE-D3(BJ)": -1.1, "CCSD(T)": -0.4}, {"member": "catecholate, as C₆H₆O₂", "note": "[MoO₂(C₆H₅O₂)(OH)(H₂O)] + C₆H₆O₂ ⇌ [MoO₂(C₆H₅O₂)₂] + 2 H₂O.", "ωB97M-V": 0.4, "PBE0-D3(BJ)": 0.8, "r²SCAN-D4": 0.2, "LC-ωPBE-D3(BJ)": 1.2}, {"member": "fluoride, as HF", "note": "[MoO₂F(OH)(H₂O)₂] + HF ⇌ [MoO₂F₂(H₂O)₂] + H₂O.", "ωB97M-V": 5.6, "PBE0-D3(BJ)": 5.0, "r²SCAN-D4": 5.7, "LC-ωPBE-D3(BJ)": 6.0, "CCSD(T)": 5.5}, {"member": "glycinate, as C₂H₅NO₂", "note": "[MoO₂(C₂H₄NO₂)(OH)(H₂O)] + C₂H₅NO₂ ⇌ [MoO₂(C₂H₄NO₂)(C₂H₅NO₂)(OH)] + H₂O.", "ωB97M-V": 3.7, "PBE0-D3(BJ)": 4.1, "r²SCAN-D4": 4.6, "LC-ωPBE-D3(BJ)": 3.9, "CCSD(T)": 3.9}, {"member": "malonate, as C₃H₄O₄", "note": "[MoO₂(C₃H₃O₄)(OH)(H₂O)] + C₃H₄O₄ ⇌ [MoO₂(C₃H₃O₄)₂(H₂O)] + H₂O. Its record lists a doubt.", "ωB97M-V": -2.0, "PBE0-D3(BJ)": -1.4, "r²SCAN-D4": -1.7, "LC-ωPBE-D3(BJ)": -1.3}, {"member": "oxalate, as C₂H₂O₄", "note": "[MoO₂(C₂O₄)(H₂O)₂] + C₂H₂O₄ ⇌ [MoO₂(C₂HO₄)₂(H₂O)] + H₂O.", "ωB97M-V": -1.7, "PBE0-D3(BJ)": -1.4, "r²SCAN-D4": -1.5, "LC-ωPBE-D3(BJ)": -1.6, "CCSD(T)": -1.9}, {"member": "peroxide, as H₂O₂", "note": "[MoO₂(O₂)(H₂O)₂] + H₂O₂ ⇌ [MoO(O₂)₂(H₂O)₂] + H₂O.", "ωB97M-V": 6.5, "PBE0-D3(BJ)": 5.6, "r²SCAN-D4": 7.6, "LC-ωPBE-D3(BJ)": 6.1, "CCSD(T)": 7.6}, {"member": "phosphate, as H₃PO₄", "note": "[MoO₂(H₂PO₄)(OH)(H₂O)₂] + H₃PO₄ ⇌ [MoO₂(H₂PO₄)₂(H₂O)₂] + H₂O.", "ωB97M-V": 1.6, "PBE0-D3(BJ)": 1.9, "r²SCAN-D4": 1.3, "LC-ωPBE-D3(BJ)": 2.4}, {"member": "silicate, as H₄SiO₄", "note": "[MoO₂(H₃SiO₄)(OH)(H₂O)₂] + H₄SiO₄ ⇌ [MoO₂(H₃SiO₄)₂(H₂O)₂] + H₂O.", "ωB97M-V": -0.3, "PBE0-D3(BJ)": -0.1, "r²SCAN-D4": -0.6, "LC-ωPBE-D3(BJ)": 0.1}], "agreement": {"margin": 0.5, "all methods": {"on_each_member's_sign": {"agree": 6, "disagree": 0, "too_close_to_tell": 3}, "on_each_pair's_order": {"agree": 32, "disagree": 0, "too_close_to_tell": 4}}, "PBE0-D3(BJ) against ωB97M-V": {"on_each_member's_sign": {"agree": 7, "disagree": 0, "too_close_to_tell": 2}, "on_each_pair's_order": {"agree": 33, "disagree": 0, "too_close_to_tell": 3}, "mean_difference": 0.0111, "mean_absolute_difference_as_percent_of_the_mean_size": 18.8, "mean_absolute_difference_in_changes_between_members_as_percent_of_their_mean_size": 16.5}, "r²SCAN-D4 against ωB97M-V": {"on_each_member's_sign": {"agree": 7, "disagree": 0, "too_close_to_tell": 2}, "on_each_pair's_order": {"agree": 33, "disagree": 0, "too_close_to_tell": 3}, "mean_difference": 0.1, "mean_absolute_difference_as_percent_of_the_mean_size": 18.8, "mean_absolute_difference_in_changes_between_members_as_percent_of_their_mean_size": 19.6}, "LC-ωPBE-D3(BJ) against ωB97M-V": {"on_each_member's_sign": {"agree": 7, "disagree": 0, "too_close_to_tell": 2}, "on_each_pair's_order": {"agree": 32, "disagree": 0, "too_close_to_tell": 4}, "mean_difference": 0.333, "mean_absolute_difference_as_percent_of_the_mean_size": 16.6, "mean_absolute_difference_in_changes_between_members_as_percent_of_their_mean_size": 12.8}, "CCSD(T) against ωB97M-V": {"on_each_member's_sign": {"agree": 4, "disagree": 0, "too_close_to_tell": 1}, "on_each_pair's_order": {"agree": 10, "disagree": 0}, "mean_difference": 0.34, "mean_absolute_difference_as_percent_of_the_mean_size": 12.4, "mean_absolute_difference_in_changes_between_members_as_percent_of_their_mean_size": 14.7}}}, {"quantity": "the product's shortest bond from the centre to that ligand, in Å", "methods_and_checks": ["B3LYP-D4 in C-PCM water, with no outer waters. Each species' form was chosen by ωB97M-V, allowing for outer waters, and so needn't be its lowest without them, or in another method."], "members": [{"member": "acetate, as C₂H₄O₂", "note": "In [MoO₂(C₂H₃O₂)(C₂H₄O₂)(OH)(H₂O)].", "B3LYP-D4": 2.007}, {"member": "catecholate, as C₆H₆O₂", "note": "In [MoO₂(C₆H₅O₂)₂].", "B3LYP-D4": 1.943}, {"member": "fluoride, as HF", "note": "In [MoO₂F₂(H₂O)₂].", "B3LYP-D4": 1.904}, {"member": "glycinate, as C₂H₅NO₂", "note": "In [MoO₂(C₂H₄NO₂)(C₂H₅NO₂)(OH)].", "B3LYP-D4": 2.06}, {"member": "malonate, as C₃H₄O₄", "note": "In [MoO₂(C₃H₃O₄)₂(H₂O)].", "B3LYP-D4": 1.968}, {"member": "oxalate, as C₂H₂O₄", "note": "In [MoO₂(C₂HO₄)₂(H₂O)].", "B3LYP-D4": 1.994}, {"member": "peroxide, as H₂O₂", "note": "In [MoO(O₂)₂(H₂O)₂].", "B3LYP-D4": 1.927}, {"member": "phosphate, as H₃PO₄", "note": "In [MoO₂(H₂PO₄)₂(H₂O)₂].", "B3LYP-D4": 1.963}, {"member": "silicate, as H₄SiO₄", "note": "In [MoO₂(H₃SiO₄)₂(H₂O)₂].", "B3LYP-D4": 1.931}]}]}